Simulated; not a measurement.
{"property": "cleavage", "host": "ZrC", "host_structure": "rock-salt", "plane": "(1 1 1)", "series": ["The cleavage of rock-salt ZrC", "The cleavage of rock-salt crystals on (1 1 1)"], "definition": "The work of separation is the energy to part the crystal at a cut, per unit area, and so is the sum of the two new faces' energies. The rigid one moves the two sides apart with no atom relaxed, and the traction is its slope with the opening. The cut is the one with the lowest relaxed work that was found in the plane's own cell, and the lowest work also counts any wider cell that was searched. Griffith's toughness is the stress intensity at which a sharp mode-I crack on this plane releases the lowest work, by anisotropic elasticity in plane strain. It is given as a range over the directions of the crack's front. It leaves out lattice trapping and plastic flow, so a ductile metal's real toughness is far higher. The z axis is the plane's normal, so a slab's upper face is (1 1 1).", "method": "r²SCAN in VASP 6.6.1 (a patched build), on 12 atoms that are 16.3 Å thick, in a cell of 3.33 × 3.33 Å at 60°, with about 12.5 Å of vacuum once they're apart. The learned potential PET-MAD ranked 1 cut of the plane's own cell, and searched the lowest for other forms, in 58 relaxations from shakes and bursts of heat. It searched 1 doubled cell and the 2×2 one likewise, for reconstructions and stepped cuts, in 940 more. r²SCAN then relaxed the starts that are listed, and every value and structure here is DFT's. No atom was added or removed, and a reconstruction of a longer period would be missed. Proposed forms in which a layer peels off were left out, since in a metastable crystal they begin another phase. So were clean faces on which the search's heat or hard shakes had put an atom on another element's site, or sunk one metal below another, which takes diffusion. The slab's middle, with 4 of its atoms, was held as in the crystal. The rest was relaxed on 75 k-points, and the energy is on 192 k-points, with Methfessel–Paxton smearing of 0.2 eV and, where its faces differ, a dipole correction. A relaxation had that only if the slab has a gap and its two vacuum levels differ by over 1 eV. The closed cell has the same points in the plane, and its cut was opened by lengthening its third vector, with fewer points along that as it opens, which can move the curve's tail by up to 3% of the work. All values are from plane waves to 600 eV and the PAW datasets Zr_sv_GW and C_GW_new. Stresses were corrected for the basis's Pulay stress. Moments, parallel on each face, were tried on any d elements among the atoms that lose bonds, and then also on any C or N that loses about three or more. A magnetic state is given if it's over 4 meV lower, so where moments are just setting in, a traction can be too high by a few per cent of the peak. PBEsol, RPBE and r²SCAN+rVV10 repeated the key energies, and the traction at r²SCAN's peak, as single points on its structures, strained to their own lattices, but for r²SCAN+rVV10, which is on r²SCAN's. The other functionals had the starting moments of r²SCAN's magnetic states, and tried no others. Bader's charges are from critic2. Neighbours are listed out to 2.87 Å, or to 1.22 times the nearest one's distance if that is more, and gaps are those on the k-mesh. There is no spin–orbit coupling, zero-point motion or temperature.", "known_errors": "The main method missed its check against published measurements, most of them taken from abstracts or at second hand: Griffith's toughness was off by 64% (1.3 MPa√m) at the median of 12 measured planes of metallic crystals, and too low in 9, as plastic flow adds to the real one, and the order was right in 60% of the pairs whose measurements differ by over 30%. The plane of lowest toughness was one that is seen to cleave most readily in 36 of 47 crystals. In a sample of planes, a finer k-mesh or a thicker slab moved the work by under 1%, but by 3% where a face reconstructs deeply. Single points in a second code, our DFT code, on the same structures gave most works within 2%, and all within about 4%. With dispersion a slab still attracts its images: twice the vacuum raised such functionals' works by up to 0.013 J/m², which is 3% of a layered crystal's. A harder search of the wider cells was then added wherever a wider form competes, except in metallic elements, but such a plane may have a still lower one. The traction is that of the cut of the lowest rigid work, and on the learned potential another cut's peak is over 10% lower in 4% of planes.", "doubts": ["Some of these results are doubtful; see the notes after them."], "rigid_work_of_separation_J_per_m2": {"r2SCAN": 10.43, "PBEsol": 11.01, "RPBE": 9.67, "r2SCAN+rVV10": 10.93}, "relaxed_work_of_separation_J_per_m2": {"r2SCAN": 8.73, "PBEsol": 9.0, "RPBE": 7.89, "r2SCAN+rVV10": 9.22}, "relaxed_work_of_separation_in_a_wider_cell_J_per_m2": {"r2SCAN": 5.73, "PBEsol": 5.79, "RPBE": 4.81, "r2SCAN+rVV10": 6.27}, "agreement_on_the_lowest_work": "The methods span 1.46 J/m², or 26% of their mean size.", "peak_traction_GPa": {"r2SCAN": 66.9, "PBEsol": 66.2, "RPBE": 59.7, "r2SCAN+rVV10": 67.9}, "agreement_on_the_traction": "The methods span 8.2 GPa, or 13% of their mean size.", "opening_at_the_peak_r2SCAN_ang": 0.73, "Griffith_toughness_r2SCAN_MPa_sqrt_m": [1.56, 1.56], "stiffness_along_the_normal_r2SCAN_GPa": 448, "cut": {"bonds_broken_in_the_cell": "3 Zr–C of 2.36 Å", "outermost_atoms": "1 Zr on the upper face and 1 C on the lower", "gap_between_its_atomic_planes_ang": 1.36, "bonds_broken_per_nm2": 31.2, "rigid_work_per_broken_bond_r2SCAN_eV": 2.09}, "perfect_crystal_r2SCAN": {"space_group": "Fm-3m (225)", "conventional_cell_to_which_the_indices_refer": {"a_ang": 4.712}, "atoms": [{"element": "C", "neighbours_ang": "6 Zr at 2.356", "bader_charge_e": -1.98}, {"element": "Zr", "neighbours_ang": "6 C at 2.356", "bader_charge_e": 1.98}]}, "starts_on_the_coarser_mesh_r2SCAN": [{"start": "the rigid cut", "work_J_per_m2": 10.6}, {"start": "the potential's lowest", "work_J_per_m2": 9.18}, {"start": "a trial of moments", "work_J_per_m2": 8.9}, {"start": "a trial of moments that has some on C or N", "work_J_per_m2": 8.73, "ended": "as the one given"}, {"start": "a shake of the best", "work_J_per_m2": 8.73}, {"start": "the potential's lowest", "cells": 4, "cut": "another, which is stepped", "work_J_per_m2": 5.79}, {"start": "the potential's lowest", "cells": 4, "cut": "another, which is stepped", "work_J_per_m2": 6.56}, {"start": "a trial of moments", "cells": 4, "cut": "another, which is stepped", "work_J_per_m2": 5.73, "ended": "as the one given"}, {"start": "a trial of moments that has some on C or N", "cells": 4, "cut": "another, which is stepped", "work_J_per_m2": 5.73}], "relaxed_slab_r2SCAN": {"work_function_eV": {"upper_face": 3.64, "lower_face": 3.77}, "moment_muB_per_cell": 2.26, "outermost_atoms_of_the_upper_face": [{"element": "Zr", "depth_ang": 0.0, "moved_outwards_ang": -0.13, "moved_sideways_ang": 0.0, "neighbours_ang": "3 C at 2.242", "bader_charge_e": 1.26, "moment_muB": 0.43}, {"element": "C", "depth_ang": 1.15, "moved_outwards_ang": 0.07, "moved_sideways_ang": 0.0, "neighbours_ang": "3 Zr at 2.242, 3 Zr at 2.436", "bader_charge_e": -2.13, "moment_muB": -0.04}], "outermost_atoms_of_the_lower_face": [{"element": "Zr", "depth_ang": 0.0, "moved_outwards_ang": 0.57, "moved_sideways_ang": 1.09, "neighbours_ang": "1 C at 2.071, 2 C at 2.265, 2 C at 2.563", "bader_charge_e": 1.26, "moment_muB": 0.29}, {"element": "C", "depth_ang": 1.06, "moved_outwards_ang": -1.85, "moved_sideways_ang": 0.94, "neighbours_ang": "1 C at 1.333, 1 Zr at 2.071, 2 Zr at 2.265, 1 Zr at 2.487, 2 C at 2.667", "bader_charge_e": -1.29, "moment_muB": -0.02}, {"element": "C", "depth_ang": 1.94, "moved_outwards_ang": -0.01, "moved_sideways_ang": 0.02, "neighbours_ang": "1 C at 1.333, 2 Zr at 2.382, 1 Zr at 2.407, 2 Zr at 2.563, 2 C at 2.667", "bader_charge_e": -0.88, "moment_muB": 0.0}], "structure": {"cell_ang": [[3.332, 0.0, 0.0], [1.666, 2.886, 0.0], [0.0, 0.0, 27.5]], "atoms_ang": ["C -0.849 -0.491 8.107", "Zr 2.610 1.506 7.045", "C 0.017 0.009 8.989", "Zr 3.331 1.922 10.408", "C 1.666 0.961 11.691", "Zr 4.998 2.885 13.051", "C 3.332 1.923 14.412", "Zr 6.664 3.847 15.772", "C 4.998 2.885 17.157", "Zr 8.332 4.810 18.437", "C 6.665 3.847 19.931", "Zr 9.998 5.772 21.083"]}}, "slab_in_the_wider_cell_r2SCAN": {"cell": "6.66 × 6.66 Å at 60°", "sort": "a stepped cut, which shares the atoms otherwise between the sides", "work_function_eV": 4.53, "moment_muB_per_cell": 2.71, "outermost_atoms_of_either_face": [{"element": "C", "depth_ang": 0.0, "neighbours_ang": "1 C at 1.331, 2 Zr at 2.333, 1 Zr at 2.401, 1 C at 2.725", "bader_charge_e": -0.92, "moment_muB": 0.0}, {"element": "C", "depth_ang": 0.02, "neighbours_ang": "1 C at 1.331, 2 Zr at 2.289, 1 Zr at 2.491", "bader_charge_e": -1.0, "moment_muB": -0.02}, {"element": "Zr", "depth_ang": 1.33, "neighbours_ang": "1 C at 2.214, 2 C at 2.344, 1 C at 2.401", "bader_charge_e": 1.59, "moment_muB": 0.17}, {"element": "Zr", "depth_ang": 1.35, "neighbours_ang": "2 C at 2.189, 1 C at 2.357, 1 C at 2.491", "bader_charge_e": 1.64, "moment_muB": 0.08}, {"element": "Zr", "depth_ang": 1.45, "neighbours_ang": "1 C at 2.220, 1 C at 2.241, 1 C at 2.289, 1 C at 2.314, 1 C at 2.333", "bader_charge_e": 1.67, "moment_muB": 0.1}], "structure": {"cell_ang": [[6.664, 0.0, 0.0], [3.332, 5.771, 0.0], [0.0, 0.0, 28.8]], "atoms_ang": ["C -1.386 -0.801 6.330", "C -0.234 -0.135 6.309", "C 3.300 -0.022 8.849", "C 5.034 2.906 8.869", "Zr 1.494 0.862 7.643", "Zr 3.315 3.825 7.763", "Zr 4.970 0.957 7.763", "Zr 6.787 3.918 7.661", "C -0.006 -0.004 9.021", "C 1.632 2.868 8.849", "C 4.987 0.961 11.661", "C 6.662 3.846 11.677", "Zr 3.313 1.912 10.377", "Zr 5.001 4.802 10.363", "Zr 6.660 1.929 10.363", "Zr 8.338 4.813 10.402", "C 1.672 0.965 11.657", "C 3.326 3.837 11.661", "C 6.663 1.923 14.412", "C 8.329 4.808 14.412", "Zr 4.997 2.884 13.051", "Zr 6.663 5.770 13.051", "Zr 8.329 2.884 13.051", "Zr 9.995 5.770 13.051", "C 3.331 1.923 14.412", "C 4.997 4.808 14.412", "C 8.334 2.893 17.162", "C 9.988 5.766 17.166", "Zr 6.663 3.846 15.772", "Zr 8.329 6.732 15.772", "Zr 9.995 3.846 15.772", "Zr 11.661 6.732 15.772", "C 4.997 2.885 17.147", "C 6.673 5.770 17.162", "C 10.028 3.863 19.975", "C 11.665 6.734 19.802", "Zr 8.346 4.818 18.447", "Zr 9.990 7.699 18.460", "Zr 11.663 4.801 18.460", "Zr 13.317 7.688 18.422", "C 6.626 3.825 19.955", "C 8.360 6.752 19.975", "C 11.893 6.866 22.515", "C 13.046 7.531 22.494", "Zr 10.165 5.868 21.180", "Zr 11.677 8.677 21.060", "Zr 13.353 5.773 21.060", "Zr 14.869 8.584 21.162"]}}, "notes_on_the_results": {"doubts": ["From either of two starts, a single point for PBEsol's value kept under half the moments of the state that it repeats, so it may be another magnetic state's.", "The narrow slab's relaxation reaches its held middle, whose bonds changed by up to 1.9% and whose forces reach 1.0 eV/Å. So a thicker slab may give a lower work.", "r²SCAN gave the host's atoms at the faces moments of up to 0.97 μB, though the crystal isn't a magnet. It tends to overstate metals' magnetism.", "Even in the plane's own cell, the clean faces are a reconstruction that the search found, and which may need heat to form. Relaxed as they were cut, their work without spin is 1.41 J/m², or 16%, higher.", "The wider slab's relaxation reaches its held middle, whose bonds changed by up to 1.1% and whose forces reach 0.5 eV/Å. So a thicker slab may give a lower work."]}, "run_times": ["r²SCAN relaxation of the crystal, in VASP (2 atoms): 137 s on 16 vCPUs (AMD EPYC).", "a search of cuts and their faces on the learned potential PET-MAD (12 atoms): 144 s on 16 vCPUs (AMD EPYC).", "r²SCAN relaxation of a slab, in VASP, 4 runs (12 atoms): 299 to 1,300 s each on 16 vCPUs (AMD EPYC, Intel Xeon).", "r²SCAN relaxation of a slab, from a shake, in VASP (12 atoms): 1,574 s on 16 vCPUs (AMD EPYC).", "r²SCAN single point of the closed cell, in VASP (12 atoms): 185 s on 16 vCPUs (AMD EPYC).", "r²SCAN single point of a slab, in VASP, 3 runs (12 atoms): 798 to 1,999 s each on 16 vCPUs (AMD EPYC, Intel Xeon).", "r²SCAN single point of a partly opened cut, in VASP, 11 runs (12 atoms): 198 to 4,141 s each on 16 vCPUs (AMD EPYC, Intel Xeon).", "PBEsol relaxation of the crystal, in VASP (2 atoms): 30 s on 16 vCPUs (Intel Xeon).", "PBEsol single point of the closed cell, in VASP (12 atoms): 49 s on 16 vCPUs (Intel Xeon).", "PBEsol single point of a slab, in VASP, 3 runs (12 atoms): 246 to 728 s each on 16 vCPUs (AMD EPYC).", "PBEsol single point of a partly opened cut, in VASP (12 atoms): 85 s on 16 vCPUs (AMD EPYC).", "RPBE relaxation of the crystal, in VASP (2 atoms): 32 s on 16 vCPUs (AMD EPYC).", "RPBE single point of the closed cell, in VASP (12 atoms): 101 s on 16 vCPUs (AMD EPYC).", "RPBE single point of a slab, in VASP, 2 runs (12 atoms): 432 to 1,171 s each on 16 vCPUs (AMD EPYC).", "RPBE single point of a partly opened cut, in VASP (12 atoms): 116 s on 16 vCPUs (AMD EPYC).", "r²SCAN+rVV10 single point of the closed cell, in VASP (12 atoms): 202 s on 16 vCPUs (AMD EPYC).", "r²SCAN+rVV10 single point of a slab, in VASP, 2 runs (12 atoms): 659 to 1,282 s each on 16 vCPUs (AMD EPYC).", "r²SCAN+rVV10 single point of a partly opened cut, in VASP (12 atoms): 277 s on 16 vCPUs (AMD EPYC).", "a search of faces in a wider cell on the learned potential PET-MAD, 4 runs (24 to 48 atoms): 215 to 1,898 s each on 16 vCPUs (AMD EPYC, Intel Xeon).", "r²SCAN relaxation of a slab, in VASP, 5 runs (48 atoms): 4,229 to 7,732 s each on 32 vCPUs (AMD EPYC, Intel Xeon).", "r²SCAN single point of a slab, in VASP, 2 runs (48 atoms): 5,744 to 5,898 s each on 32 vCPUs (Intel Xeon).", "PBEsol single point of a slab, in VASP, 3 runs (48 atoms): 2,868 to 5,000 s each on 32 vCPUs (AMD EPYC).", "RPBE single point of a slab, in VASP, 3 runs (48 atoms): 2,963 to 5,804 s each on 32 vCPUs (AMD EPYC, Intel Xeon).", "r²SCAN+rVV10 single point of a slab, in VASP, 2 runs (48 atoms): 4,862 to 5,644 s each on 32 vCPUs (AMD EPYC, Intel Xeon).", "r²SCAN phonons and stiffness of the unstrained crystal, in VASP (32 atoms): 1,185 s on 32 vCPUs (Intel Xeon)."]}